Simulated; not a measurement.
{"formula": "Ba3Te2", "space_group": "R-3m", "property": "electric field gradients and quadrupole couplings", "method": {"name": "r²SCAN+rVV10", "program": "dft", "known_error": "These runs use the DFT code's usual PAW data, as the ground state did."}, "notes": ["The gradients are for atoms at rest. Vzz is the tensor's principal value of largest size. A coupling is the size of eQVzz/h, for the isotope's tabulated quadrupole moment Q (Stone, IAEA, INDC(NDS)-0833, 2021). A site's number counts its element's sites in the structure's order.", "Spin–orbit coupling is left out, which can move the gradients at and beside Te. In our tests it moved some heavy elements' by next to nothing, and Bi's in Bi₂Se₃ by over half.", "The remaining notes are on the crystal's structure and ground state.", "r²SCAN+rVV10 can give a metal moments that are too large, or that the real one lacks, and can choose the wrong order."], "caution": "Some of these results are doubtful; see the notes after them.", "structure": {"cell": {"a": 4.891, "c": 36.532}, "sites": [["Ba", "3a", 0, 0, 0], ["Ba", "6c", 0, 0, 0.2213], ["Te", "6c", 0, 0, 0.3897]], "relaxed_in": "r²SCAN+rVV10", "starting_structure": "a calculated one from the Alexandria database"}, "values": {"sites": {"Ba1": {"Vzz_1e21_V_per_m2": -0.64, "asymmetry": 0.0, "Vzz_axis": "along c", "isotope": "137Ba", "quadrupole_coupling_size_MHz": 3.65, "highest_NQR_line_MHz": 1.83}, "Ba2": {"Vzz_1e21_V_per_m2": -4.17, "asymmetry": 0.0, "Vzz_axis": "along c", "isotope": "137Ba", "quadrupole_coupling_size_MHz": 23.8, "highest_NQR_line_MHz": 11.9}, "Te": {"Vzz_1e21_V_per_m2": 1.45, "asymmetry": 0.0}}}, "ground_state": {"method": "r²SCAN+rVV10", "program": "dft", "energy_above_hull_meV_per_atom": 60, "magnetic_order": "ferrimagnetic", "kind_of_order_is_decided_in_this_method": false}, "notes_on_the_results": {"notes": ["At Te, a coarser mesh of k-points may change the gradient by up to a quarter, or by 0.04 × 10²¹ V/m² where it is small.", "The gradients are those of the magnetic state, whose order, uneven filling of the orbitals or slight distortion can give a site a gradient or an asymmetry that the structure's symmetry forbids. Where it makes a site's atoms differ, the largest is given. Vzz runs from +1.33 to +1.45 at Te. An NQR line leaves out the hyperfine field of that order, which would split it.", "The remaining notes are on the crystal's structure and ground state.", "The magnetic order is undecided, since the states that were compared may fill their orbitals differently."]}, "run_times": {"this_property": ["r²SCAN+rVV10 single point with electric field gradients (5 atoms, 2,000 k-points, spin-polarised): 89 s on 16 vCPUs (Intel Xeon).", "r²SCAN+rVV10 single point with electric field gradients on a coarser k-mesh as a check (5 atoms, 784 k-points, spin-polarised): 1.8 min on 4 vCPUs (Intel Xeon).", "Together these used 31 vCPU-minutes."]}}